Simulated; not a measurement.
{"formula": "Ni7Si", "space_group": "Fm-3m", "property": "relaxed structure and formation energy", "method": {"name": "r²SCAN", "program": "dft", "known_error": "On magnetic metals in our tests, it missed measured formation enthalpies by 0.08 eV per atom and volumes by 2% on average. Its competing phases and elements may have used one too. Put on one zero, their energies agreed within 0.13 meV per atom in nine of ten, but about one magnetic run in fifty ended in another state."}, "notes": ["A learned potential took the relaxation's first steps, and DFT finished it. No distortion of lower symmetry was looked for, except any that an order of spins or orbitals brings, so the crystal may be unstable against one.", "The hull is built from a list of measured and predicted phases of these elements, in the same method. Most of those were relaxed by a learned potential and then loosely by DFT, which in a few left the potential's cell as it was.", "In our tests the cohesive energies of 22 transition metals missed by 0.4 eV per atom on average, and a compound carries its elements' errors in proportion.", "The states at the Fermi level are averaged over about 0.1 eV.", "A label such as Ni1 counts that element's sites, in the structure's order.", "The formation energy is relative to ferromagnetic fcc Ni and diamond Si.", "Our list of phases has no other structure of this formula, so none was compared.", "r²SCAN can give a metal moments that are too large, or that the real one lacks, and can choose the wrong order."], "values": {"formation_energy_eV_per_atom": -0.198, "energy_above_hull_meV_per_atom": 20, "cohesive_energy_eV_per_atom": 4.85, "band_gap_eV": 0.0, "states_at_fermi_level_per_eV_per_atom": 0.85, "unenhanced_sommerfeld_coefficient_mJ_per_K2_per_mol_of_atoms": 2.01, "density_g_per_cm3": 8.68, "volume_Å3_per_atom": 10.49, "magnetic_order": "ferromagnetic", "kind_of_order_is_decided_in_this_method": true, "net_moment_μB_per_formula_unit": 3.71, "dimensions_of_bonding": 3, "is_polar": false, "nearest_neighbours_Å": {"Ni–Ni": 2.46, "Ni–Si": 2.46}, "neighbours": {"Ni1": "12 Ni at 2.46 Å [cuboctahedron]", "Ni2": "10 Ni at 2.46 Å and 2 Si at 2.46 Å [cuboctahedron]", "Si": "12 Ni at 2.46 Å [cuboctahedron]"}, "lowest_mixture_of_other_formulas": [{"formula": "Ni3Si", "space_group": "Pm-3m", "share_of_atoms": 0.5, "formation_energy_eV_per_atom": -0.437, "structure_is_from": "the Materials Project"}, {"formula": "Ni", "share_of_atoms": 0.5}], "energy_above_that_mixture_meV_per_atom": 20}, "structure": {"cell": {"a": 6.95}, "sites": [["Ni", "4a", 0, 0, 0], ["Ni", "24d", 0, 0.25, 0.25], ["Si", "4b", 0.5, 0.5, 0.5]], "relaxed_in": "r²SCAN", "before_relaxation": {"source": "a calculated one from the Alexandria database", "space_group": "Fm-3m", "cell": {"a": 7.023}, "sites": [["Ni", "4a", 0, 0, 0], ["Ni", "24d", 0, 0.25, 0.25], ["Si", "4b", 0.5, 0.5, 0.5]]}}, "notes_on_the_results": {"notes": ["The relaxed crystal is itself among the listed phases, one from Alexandria."]}, "run_times": {"relaxation_and_ground_state": ["The learned potential PET-OMat, first guess at the structure, which DFT may not use (8 atoms): 14 s on 4 vCPUs (Intel Xeon).", "r²SCAN single point, 10 runs: from 6 s (8 atoms, 5×5×5 k-mesh, spin-polarised) to 65 s (16 atoms, 216 k-points, spin-polarised, light settings) on 4 vCPUs, summing to 3.2 min.", "r²SCAN relaxation, 2 runs (spin-polarised, 5 steps): 7 s (8 atoms, 432 k-points) and 2.1 min (16 atoms, 256 k-points) on 4 vCPUs (Intel Xeon).", "r²SCAN relaxation (16 atoms, 500 k-points, spin-polarised, 4 steps): 4 s on one H100 GPU.", "r²SCAN single point, 4 runs (8 atoms, 7×7×7 k-mesh, spin-polarised, light settings): 7 to 86 s each on 4 vCPUs, summing to 2.4 min.", "r²SCAN relaxation (16 atoms, 256 k-points, spin-polarised, 5 steps): 5.2 min on 4 vCPUs (AMD EPYC 9R05).", "r²SCAN single point with band energies (8 atoms, 1,024 k-points, bands at 108 k-points, spin-polarised): 13 s on 4 vCPUs (AMD EPYC 9R45).", "Together these used 53 vCPU-minutes and 4 s of an H100."]}}